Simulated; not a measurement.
{"formula": "MnPt3Al2", "space_group": "Imma", "property": "Bader charges", "method": {"name": "r²SCAN, with Bader's analysis of the density", "program": "our DFT code", "known_error": "In our tests on over 100 crystals, our DFT code's and VASP's mean charges of an element differed by 0.01 e in the median, and by about 0.3 e at most, in perchlorates, where our DFT code's match a calculation with all the electrons."}, "notes": ["Sites are numbered by element in the order of the structure's list, and are given only where an element's atoms differ by 0.05 e or more.", "A Bader charge is not an oxidation state: in a salt it's usually smaller, and in an alloy it also counts how the atoms share the space.", "Our own script averages the atoms' charges, and gives any maximum of the density on a bond between two like atoms of a non-metal or metalloid to those atoms.", "Electrons between the atoms, as in an electride, count as an atom's unless the density has a maximum there.", "The values leave out spin–orbit coupling.", "The remaining notes are on the crystal's structure and ground state.", "r²SCAN can give a metal moments that are too large, or that the real one lacks, and can choose the wrong order."], "values": {"mean_charges_e": {"Mn": 0.91, "Pt": -1.73, "Al": 2.14}, "charges_of_unlike_sites_e": {"Al1": 2.08, "Al2": 2.21}, "mean_basin_volumes_Å3": {"Mn": 10.6, "Pt": 22.0, "Al": 5.0}}, "structure": {"cell": {"a": 4.062, "b": 7.079, "c": 12.057}, "sites": [["Mn", "4e", 0, 0.25, 0.1743], ["Pt", "4a", 0, 0, 0], ["Pt", "8h", 0, 0.0238, 0.6643], ["Al", "4e", 0, 0.25, 0.4873], ["Al", "4e", 0, 0.25, 0.8378]], "relaxed_in": "r²SCAN", "starting_structure": "a calculated one from the Alexandria database"}, "ground_state": {"method": "r²SCAN", "program": "our DFT code", "energy_above_hull_meV_per_atom": 38, "magnetic_order": "antiferromagnetic"}, "run_times": {"this_property": ["Our DFT code, r²SCAN single point with Bader charges (12 atoms, 480 k-points, spin-polarised): 72 s on 16 vCPUs (Intel Xeon)."]}}